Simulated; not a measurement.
{"material": "amorphous Si₃₀Ge₁₂Te₅₈", "nominal_atomic_percent": {"Ge": 12.0, "Si": 30.0, "Te": 58.0}, "how_its_cells_were_made": "A learned potential (a NEP) cooled 6 melts of about 100 atoms (starting temperature 1200 K) at 0.7 K/ps, under 0.3 GPa, and another, PET-MAD, annealed them. VASP, in r²SCAN+rVV10 without spin, then relaxed each glass's atoms and volume at 0 K. The melts were cooled under a load, which was chosen to bring six trial glasses near their measured densities. So fast a quench leaves more disorder than a real glass has, and the composition may really crystallise or unmix.", "cell": "Number 5 of 6. One cell's values scatter about the glass's.", "atoms_in_the_cell": {"Ge": 12, "Si": 30, "Te": 58}, "structure": {"method": "A learned potential's quench, last relaxed in r²SCAN+rVV10 by our DFT code.", "cubic_cell_side_angstrom": 15.085, "positions_angstrom": {"Ge": [[14.02, 8.62, 8.08], [4.48, 2.36, 11.37], [9.63, 10.95, 9.54], [13.09, 7.53, 10.15], [12.19, 9.47, 6.49], [11.36, 8.34, 11.73], [1.35, 9.27, 7.88], [9.46, 13.42, 9.11], [7.45, 6.21, 1.98], [0.8, 13.98, 14.78], [2.06, 1.02, 14.53], [5.56, 7.15, 13.4]], "Si": [[5.42, 2.39, 7.59], [7.27, 8.48, 2.75], [13.9, 1.92, 0.75], [4.62, 5.25, 10.17], [4.19, 1.0, 13.34], [1.74, 7.79, 1.39], [8.03, 7.51, 13.63], [0.27, 0.94, 2.37], [15.01, 7.79, 4.84], [12.76, 3.97, 10.08], [13.64, 13.99, 13.91], [6.16, 15.07, 1.32], [12.52, 0.78, 10.33], [6.09, 12.38, 9.18], [4.06, 8.1, 1.24], [2.53, 14.9, 6.8], [8.02, 10.11, 1.2], [8.47, 4.21, 5.76], [11.36, 2.99, 3.48], [4.98, 0.97, 9.5], [3.41, 7.95, 8.09], [6.13, 14.28, 10.53], [14.65, 8.5, 13.57], [14.6, 1.26, 4.57], [7.8, 4.29, 3.48], [9.46, 10.9, 4.32], [5.32, 4.77, 7.97], [15.07, 10.53, 14.62], [7.03, 12.14, 1.73], [4.22, 11.67, 7.92]], "Te": [[12.13, 0.71, 4.26], [7.53, 13.44, 7.4], [2.67, 14.97, 9.32], [13.74, 13.92, 11.37], [5.46, 3.38, 3.47], [1.16, 6.7, 14.29], [7.17, 10.43, 10.34], [11.36, 10.93, 11.42], [2.1, 11.4, 9.24], [0.51, 13.53, 2.24], [8.33, 14.0, 0.64], [1.19, 9.94, 5.37], [1.13, 6.22, 3.27], [11.37, 2.56, 11.67], [4.88, 8.83, 3.48], [0.37, 3.32, 5.61], [0.73, 10.03, 1.89], [14.45, 5.54, 11.1], [0.15, 14.37, 6.08], [14.98, 9.25, 11.26], [7.8, 1.95, 6.78], [4.76, 13.75, 12.62], [10.34, 10.77, 2.0], [12.59, 8.22, 4.19], [9.21, 5.91, 0.13], [13.01, 4.04, 1.86], [8.64, 8.54, 4.88], [6.31, 4.22, 11.75], [12.29, 7.79, 14.11], [9.12, 6.99, 11.37], [12.85, 11.7, 14.63], [7.52, 5.92, 7.37], [11.0, 4.43, 5.59], [8.6, 9.97, 13.87], [10.09, 8.83, 7.99], [2.54, 3.84, 10.52], [5.1, 5.81, 0.67], [9.16, 2.51, 2.34], [4.85, 9.56, 14.48], [0.11, 2.58, 13.73], [7.33, 12.29, 4.25], [12.0, 0.42, 0.0], [2.54, 1.91, 1.84], [8.52, 14.5, 11.3], [11.38, 14.92, 8.27], [5.11, 9.49, 7.02], [14.7, 6.39, 6.92], [5.87, 2.02, 14.91], [3.95, 13.06, 5.81], [4.07, 7.67, 10.54], [6.11, 0.72, 3.77], [3.33, 2.09, 5.97], [3.43, 5.83, 6.67], [11.38, 5.6, 8.8], [11.29, 11.87, 5.8], [4.66, 13.02, 1.42], [14.04, 2.16, 8.85], [1.7, 11.95, 13.45]]}}, "density": {"method": "The volume that VASP's r²SCAN+rVV10 gave after the learned potential's quench.", "known_error": "It was about 4% under the measured density in 32 chalcogenide glasses and films.", "g_per_cm3": 4.41}, "thermal_conductivity": {"method": "Calculated by the harmonic theory of Allen and Feldman, in r²SCAN+rVV10 without spin, by our plane-wave PAW DFT code. That relaxed the cell's atoms again at its volume, to 0.003 eV/Å, and found its force constants by perturbation theory, at 300 eV and Γ. They were interpolated to 4×4×4 wavevectors. The long-ranged forces of the Born charges are left out in this cell, where the filled and empty levels at that k-point, which may be a defect's, lie within 0.5 eV, and the levels there are smeared by 0.05 eV. A mode's diffusivity sums its couplings to the others by the heat flux, and we gave that sum's delta function a Gaussian's standard deviation of 0.36 meV, which is four spacings of the lower half of the modes. The modes have Bose–Einstein statistics, and the structure is frozen at every temperature. Anharmonicity, the long free paths of sound waves, any electrons' heat and a film's interfaces are left out.", "known_error": "It usually reads low, and it failed its check on changes. For about 35 chalcogenide glasses and films at room temperature, it gave a median of about 0.75 of the measured value, and 0.6 to 1.15 for eight in ten. Most bulk selenides read about 0.7, as did Ge₂Sb₂Te₅, the best-measured film, while one laboratory's films and two Te-rich glasses mostly read high. It followed the changes among bulk Ge–Ga–Se glasses, but among like tellurides it did worse than assuming none. Other temperatures are unchecked, and many such glasses soften or crystallise below 600 K.", "at_300_k_w_per_m_k": 0.123, "along_x_y_and_z_at_300_k_w_per_m_k": [0.124, 0.123, 0.123], "by_temperature_w_per_m_k": {"100 K": 0.112, "150 K": 0.118, "200 K": 0.121, "250 K": 0.122, "300 K": 0.123, "400 K": 0.124, "500 K": 0.125, "600 K": 0.125}}, "run_times": ["r²SCAN+rVV10 relaxation, perturbation theory and Allen–Feldman sums in our DFT code (100 atoms): 916 s on 16 vCPUs (AMD EPYC)."]}